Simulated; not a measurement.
{"formula": "Zr4AgZn3", "space_group": "P4/mmm", "property": "relaxed structure and formation energy", "method": {"name": "r²SCAN", "program": "dft", "known_error": "On alloys and other crystals with few anions or none in our tests, it missed measured formation enthalpies by 0.05 eV per atom and volumes by 1.5% on average. Its competing phases and elements may have used any of our builds. Put on one zero, their energies agreed within 0.13 meV per atom in nine of ten, but about one magnetic run in fifty ended in another state."}, "notes": ["A learned potential took the relaxation's first steps, and DFT finished it. No distortion of lower symmetry was looked for, except any that an order of spins or orbitals brings, so the crystal may be unstable against one.", "The hull is built from a list of measured and predicted phases of these elements, in the same method. Most of those were relaxed by a learned potential and then loosely by DFT, which in a few left the potential's cell as it was.", "In our tests the cohesive energies of 22 transition metals missed by 0.4 eV per atom on average, and a compound carries its elements' errors in proportion.", "The states at the Fermi level are averaged over about 0.1 eV.", "A label such as Zn1 counts that element's sites, in the structure's order.", "The formation energy is relative to ω-Zr (lower in r²SCAN than its usual form), fcc Ag and hcp Zn.", "Our list of phases has no other structure of this formula, so none was compared."], "values": {"formation_energy_eV_per_atom": -0.209, "energy_above_hull_meV_per_atom": 63, "cohesive_energy_eV_per_atom": 3.96, "band_gap_eV": 0.0, "states_at_fermi_level_per_eV_per_atom": 0.98, "unenhanced_sommerfeld_coefficient_mJ_per_K2_per_mol_of_atoms": 2.31, "density_g_per_cm3": 7.36, "volume_Å3_per_atom": 18.87, "magnetic_order": "none", "dimensions_of_bonding": 3, "is_polar": false, "nearest_neighbours_Å": {"Zr–Zn": 2.89, "Zr–Ag": 2.93}, "neighbours": {"Zr": "6 Zn (4 at 2.89 and 2 at 2.93 Å), 2 Ag at 2.93 Å and 6 Zr (5 at 3.33 and 1 at 3.46 Å)", "Ag": "8 Zr at 2.93 Å and 6 Zn (4 at 3.33 and 2 at 3.40 Å)", "Zn1": "8 Zr at 2.89 Å, 4 Zn at 3.33 Å and 2 Ag at 3.40 Å", "Zn2": "8 Zr at 2.93 Å and 4 Ag at 3.33 Å", "Zn3": "8 Zr at 2.89 Å and 6 Zn (4 at 3.33 and 2 at 3.40 Å)"}, "lowest_mixture_of_other_formulas": [{"formula": "ZrZn", "space_group": "Pm-3m", "share_of_atoms": 0.75, "formation_energy_eV_per_atom": -0.322, "structure_is_from": "the Materials Project"}, {"formula": "ZrAg", "space_group": "P4/nmm", "share_of_atoms": 0.25, "formation_energy_eV_per_atom": -0.123, "structure_is_from": "the Materials Project"}], "energy_above_that_mixture_meV_per_atom": 63}, "structure": {"cell": {"a": 4.715, "c": 6.791}, "sites": [["Zr", "4i", 0, 0.5, 0.255], ["Ag", "1a", 0, 0, 0], ["Zn", "1b", 0, 0, 0.5], ["Zn", "1c", 0.5, 0.5, 0], ["Zn", "1d", 0.5, 0.5, 0.5]], "relaxed_in": "r²SCAN", "before_relaxation": {"source": "a calculated one from the Alexandria database", "space_group": "P4/mmm", "cell": {"a": 4.71, "c": 6.916}, "sites": [["Zr", "4i", 0, 0.5, 0.2558], ["Ag", "1a", 0, 0, 0], ["Zn", "1b", 0, 0, 0.5], ["Zn", "1c", 0.5, 0.5, 0], ["Zn", "1d", 0.5, 0.5, 0.5]]}}, "notes_on_the_results": {"notes": ["No lower state came from starting with parallel or opposed spins. The first, coarse run had moments, which died in the relaxation."]}, "run_times": {"relaxation_and_ground_state": ["The learned potential PET-MAD, first guess at the structure, which DFT may not use (8 atoms): 10 s on 4 vCPUs (AMD EPYC).", "r²SCAN single point, 17 runs: from 11 s (8 atoms, 216 k-points, light settings) to 74 s (16 atoms, 128 k-points, spin-polarised, light settings) on 4 vCPUs (Intel Xeon), summing to 8.4 min.", "r²SCAN relaxation, 3 runs (8 atoms): from 9 s to 19 s (both of those: 256 k-points, spin-polarised, 6 steps) on 16 vCPUs, summing to 38 s.", "r²SCAN single point with band energies (8 atoms, 294 k-points, bands at 157 k-points): 26 s on 4 vCPUs (Intel Xeon).", "Together these used 46 vCPU-minutes."]}}